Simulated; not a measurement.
{"formula": "In5Sn", "space_group": "C2/m", "property": "Bader charges", "method": {"name": "r²SCAN, with Bader's analysis of the density", "program": "our DFT code", "known_error": "In our tests on over 100 crystals, our DFT code's and VASP's mean charges of an element differed by 0.01 e in the median, and by about 0.3 e at most, in perchlorates, where our DFT code's match a calculation with all the electrons."}, "notes": ["Sites are numbered by element in the order of the structure's list, and are given only where an element's atoms differ by 0.05 e or more.", "A Bader charge is not an oxidation state: in a salt it's usually smaller, and in an alloy it also counts how the atoms share the space.", "Our own script averages the atoms' charges, and gives any maximum of the density on a bond between two like atoms of a non-metal or metalloid to those atoms.", "Electrons between the atoms, as in an electride, count as an atom's unless the density has a maximum there.", "The values leave out spin–orbit coupling.", "The remaining notes are on the crystal's structure and ground state.", "r²SCAN puts grey tin, the reference for Sn, about 0.1 eV per atom too far below white tin, the metal (against the real difference in Mehl et al., arXiv:2010.07168). So a metal's formation energy can be about 0.1 eV too high for each Sn atom, as our fit to measured intermetallics also finds, with a wide scatter. That changes its energy above the hull only where elemental Sn is a competing phase."], "caution": "The crystal's structure or ground state is in some doubt; see the notes after the results.", "structure": {"cell": {"a": 5.485, "b": 9.904, "c": 7.286, "beta": 124.93}, "sites": [["In", "2a", 0, 0, 0], ["In", "4g", 0, 0.3339, 0], ["In", "4h", 0, 0.1677, 0.5], ["Sn", "2d", 0, 0.5, 0.5]], "relaxed_in": "r²SCAN", "starting_structure": "a calculated one from the Alexandria database"}, "values": {"mean_charges_e": {"In": 0.03, "Sn": -0.15}, "charges_of_unlike_sites_e": {"In1": 0.05, "In2": 0.0, "In3": 0.05}, "mean_basin_volumes_Å3": {"In": 26.6, "Sn": 29.3}}, "ground_state": {"method": "r²SCAN", "program": "our DFT code", "energy_above_hull_meV_per_atom": 38, "magnetic_order": "none"}, "notes_on_the_results": {"notes": ["The remaining notes are on the crystal's structure and ground state.", "The crystal's relaxation moved far from the starting structure."]}, "run_times": {"this_property": ["Our DFT code, r²SCAN single point with Bader charges (6 atoms, 576 k-points): 27 s on 4 vCPUs (AMD EPYC)."]}}